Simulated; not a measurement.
{"formula": "In4Te3", "space_group": "Pnnm", "property": "shifts of the vibrations at Γ with pressure", "method": {"name": "harmonic modes at Γ, from force constants by displacements in r²SCAN+rVV10, in cells with 1% less and more volume, with the shape and atoms relaxed", "program": "The DFT code, with our own scripts for the modes and their slopes", "known_error": "In our tests on 14 insulators without moments, half of 62 measured slopes, all under 10 cm⁻¹ per GPa, were met within 0.4, and nine in ten within 1.1."}, "notes": ["A Grüneisen parameter is −d ln ν/d ln V, and a slope is that times the frequency over the bulk modulus, both at zero pressure and 0 K.", "Under 50 cm⁻¹ neither a Grüneisen parameter nor a slope counts as a value, since a small error in the forces can change them much.", "In our tests, two codes' Grüneisen parameters differed by up to 0.15 for lines above 170 cm⁻¹, and mostly by up to 0.4 for those from 90 to 150, and none under 90 was compared. For a line near 90 cm⁻¹ that pressure softens fast, they were −5.9 and −4.4.", "Polar modes are taken at their transverse frequencies.", "The values leave out spin–orbit coupling."], "caution": "Some of these results are doubtful; see the notes after them.", "structure": {"cell": {"a": 12.838, "b": 15.713, "c": 4.454}, "sites": [["In", "4g", 0.0257, 0.1852, 0], ["In", "4g", 0.1063, 0.4292, 0], ["In", "4g", 0.1456, 0.0375, 0], ["In", "4g", 0.1554, 0.7145, 0], ["Te", "4g", 0.3525, 0.4241, 0], ["Te", "4g", 0.3598, 0.0961, 0], ["Te", "4g", 0.3628, 0.7758, 0]], "relaxed_in": "r²SCAN+rVV10", "starting_structure": "a measured one from the Crystallography Open Database"}, "values": {"highest_mode_slope_cm-1_per_GPa": 5.3, "highest_mode_gruneisen_parameter": 0.76, "least_gruneisen_parameter_of_modes_from_50_cm-1": 0.0, "modes": [{"frequency_cm-1": 24, "symmetry": "Ag", "allowed_in": "Raman", "gruneisen_parameter": null, "slope_cm-1_per_GPa": null, "kinetic_energy_and_motion": "In 57%, Te 43%"}, {"frequency_cm-1": 26, "symmetry": "B3g", "allowed_in": "Raman", "gruneisen_parameter": null, "slope_cm-1_per_GPa": null, "kinetic_energy_and_motion": "In 77%, Te 23%"}, {"frequency_cm-1": 28, "symmetry": "Au", "allowed_in": "neither Raman nor infrared", "gruneisen_parameter": null, "slope_cm-1_per_GPa": null, "kinetic_energy_and_motion": "In 78%, Te 22%"}, {"frequency_cm-1": 29, "symmetry": "B2g", "allowed_in": "Raman", "gruneisen_parameter": null, "slope_cm-1_per_GPa": null, "kinetic_energy_and_motion": "In 83%, Te 17%"}, {"frequency_cm-1": 30, "symmetry": "B3u", "allowed_in": "infrared", "gruneisen_parameter": null, "slope_cm-1_per_GPa": null, "kinetic_energy_and_motion": "In 74%, Te 26%"}, {"frequency_cm-1": 32, "symmetry": "Ag", "allowed_in": "Raman", "gruneisen_parameter": null, "slope_cm-1_per_GPa": null, "kinetic_energy_and_motion": "In 66%, Te 34%"}, {"frequency_cm-1": 33, "symmetry": "B2u", "allowed_in": "infrared", "gruneisen_parameter": null, "slope_cm-1_per_GPa": null, "kinetic_energy_and_motion": "In 66%, Te 34%"}, {"frequency_cm-1": 34, "symmetry": "B1g", "allowed_in": "Raman", "gruneisen_parameter": null, "slope_cm-1_per_GPa": null, "kinetic_energy_and_motion": "In 71%, Te 29%"}, {"frequency_cm-1": 37, "symmetry": "Au", "allowed_in": "neither Raman nor infrared", "gruneisen_parameter": null, "slope_cm-1_per_GPa": null, "kinetic_energy_and_motion": "In 58%, Te 42%"}, {"frequency_cm-1": 38, "symmetry": "B3g", "allowed_in": "Raman", "gruneisen_parameter": null, "slope_cm-1_per_GPa": null, "kinetic_energy_and_motion": "In 61%, Te 39%"}, {"frequency_cm-1": 39, "symmetry": "B2u", "allowed_in": "infrared", "gruneisen_parameter": null, "slope_cm-1_per_GPa": null, "kinetic_energy_and_motion": "In 68%, Te 32%"}, {"frequency_cm-1": 39, "symmetry": "Ag", "allowed_in": "Raman", "gruneisen_parameter": null, "slope_cm-1_per_GPa": null, "kinetic_energy_and_motion": "In 69%, Te 31%"}, {"frequency_cm-1": 39, "symmetry": "B1g", "allowed_in": "Raman", "gruneisen_parameter": null, "slope_cm-1_per_GPa": null, "kinetic_energy_and_motion": "In 56%, Te 44%"}, {"frequency_cm-1": 39, "symmetry": "B1u", "allowed_in": "infrared", "gruneisen_parameter": null, "slope_cm-1_per_GPa": null, "kinetic_energy_and_motion": "In 76%, Te 24%"}, {"frequency_cm-1": 40, "symmetry": "B2g", "allowed_in": "Raman", "gruneisen_parameter": null, "slope_cm-1_per_GPa": null, "kinetic_energy_and_motion": "In 60%, Te 40%"}, {"frequency_cm-1": 40, "symmetry": "B3u", "allowed_in": "infrared", "gruneisen_parameter": null, "slope_cm-1_per_GPa": null, "kinetic_energy_and_motion": "In 57%, Te 43%"}, {"frequency_cm-1": 44, "symmetry": "B2u", "allowed_in": "infrared", "gruneisen_parameter": null, "slope_cm-1_per_GPa": null, "kinetic_energy_and_motion": "In 57%, Te 43%"}, {"frequency_cm-1": 44, "symmetry": "Au", "allowed_in": "neither Raman nor infrared", "gruneisen_parameter": null, "slope_cm-1_per_GPa": null, "kinetic_energy_and_motion": "In 62%, Te 38%"}, {"frequency_cm-1": 44, "symmetry": "Ag", "allowed_in": "Raman", "gruneisen_parameter": null, "slope_cm-1_per_GPa": null, "kinetic_energy_and_motion": "In 57%, Te 43%"}, {"frequency_cm-1": 45, "symmetry": "B1u", "allowed_in": "infrared", "gruneisen_parameter": null, "slope_cm-1_per_GPa": null, "kinetic_energy_and_motion": "In 66%, Te 34%"}, {"frequency_cm-1": 45, "symmetry": "B2g", "allowed_in": "Raman", "gruneisen_parameter": null, "slope_cm-1_per_GPa": null, "kinetic_energy_and_motion": "In 58%, Te 42%"}, {"frequency_cm-1": 47, "symmetry": "B1g", "allowed_in": "Raman", "gruneisen_parameter": null, "slope_cm-1_per_GPa": null, "kinetic_energy_and_motion": "In 60%, Te 40%"}, {"frequency_cm-1": 48, "symmetry": "B3g", "allowed_in": "Raman", "gruneisen_parameter": null, "slope_cm-1_per_GPa": null, "kinetic_energy_and_motion": "In 91%"}, {"frequency_cm-1": 49, "symmetry": "B3g", "allowed_in": "Raman", "gruneisen_parameter": null, "slope_cm-1_per_GPa": null, "kinetic_energy_and_motion": "In 60%, Te 40%"}, {"frequency_cm-1": 50, "symmetry": "B3u", "allowed_in": "infrared", "gruneisen_parameter": null, "slope_cm-1_per_GPa": null, "kinetic_energy_and_motion": "In 70%, Te 30%"}, {"frequency_cm-1": 50, "symmetry": "B1u", "allowed_in": "infrared", "gruneisen_parameter": null, "slope_cm-1_per_GPa": null, "kinetic_energy_and_motion": "In 88%"}, {"frequency_cm-1": 50, "symmetry": "B2g", "allowed_in": "Raman", "gruneisen_parameter": null, "slope_cm-1_per_GPa": null, "kinetic_energy_and_motion": "In 91%"}, {"frequency_cm-1": 52, "symmetry": "B1g", "allowed_in": "Raman", "gruneisen_parameter": 0.0, "slope_cm-1_per_GPa": -0.1, "kinetic_energy_and_motion": "In 69%, Te 31%"}, {"frequency_cm-1": 52, "symmetry": "Au", "allowed_in": "neither Raman nor infrared", "gruneisen_parameter": 2.9, "slope_cm-1_per_GPa": 5.1, "kinetic_energy_and_motion": "In 88%"}, {"frequency_cm-1": 55, "symmetry": "B1g", "allowed_in": "Raman", "gruneisen_parameter": 1.8, "slope_cm-1_per_GPa": 3.4, "kinetic_energy_and_motion": "Te 58%, In 42%"}, {"frequency_cm-1": 55, "symmetry": "B3u", "allowed_in": "infrared", "gruneisen_parameter": 1.0, "slope_cm-1_per_GPa": 1.8, "kinetic_energy_and_motion": "Te 54%, In 46%"}, {"frequency_cm-1": 57, "symmetry": "Ag", "allowed_in": "Raman", "gruneisen_parameter": 1.6, "slope_cm-1_per_GPa": 3.0, "kinetic_energy_and_motion": "Te 52%, In 48%"}, {"frequency_cm-1": 61, "symmetry": "B3u", "allowed_in": "infrared", "gruneisen_parameter": 1.5, "slope_cm-1_per_GPa": 3.1, "kinetic_energy_and_motion": "In 61%, Te 39%"}, {"frequency_cm-1": 63, "symmetry": "B2u", "allowed_in": "infrared", "gruneisen_parameter": 1.2, "slope_cm-1_per_GPa": 2.5, "kinetic_energy_and_motion": "In 65%, Te 35%"}, {"frequency_cm-1": 73, "symmetry": "Ag", "allowed_in": "Raman", "gruneisen_parameter": 2.1, "slope_cm-1_per_GPa": 5.2, "kinetic_energy_and_motion": "In 55%, Te 45%"}, {"frequency_cm-1": 79, "symmetry": "B1g", "allowed_in": "Raman", "gruneisen_parameter": 1.0, "slope_cm-1_per_GPa": 2.6, "kinetic_energy_and_motion": "Te 51%, In 49%"}, {"frequency_cm-1": 79, "symmetry": "B2u", "allowed_in": "infrared", "gruneisen_parameter": 1.7, "slope_cm-1_per_GPa": 4.6, "kinetic_energy_and_motion": "In 51%, Te 49%; stretches In–Te"}, {"frequency_cm-1": 82, "symmetry": "B2u", "allowed_in": "infrared", "gruneisen_parameter": 0.3, "slope_cm-1_per_GPa": 0.9, "kinetic_energy_and_motion": "Te 60%, In 40%; stretches In–Te"}, {"frequency_cm-1": 83, "symmetry": "B3u", "allowed_in": "infrared", "gruneisen_parameter": 0.1, "slope_cm-1_per_GPa": 0.2, "kinetic_energy_and_motion": "Te 59%, In 41%; stretches In–Te"}, {"frequency_cm-1": 84, "symmetry": "Ag", "allowed_in": "Raman", "gruneisen_parameter": 0.7, "slope_cm-1_per_GPa": 2.0, "kinetic_energy_and_motion": "Te 75%, In 25%"}, {"frequency_cm-1": 91, "symmetry": "B3u", "allowed_in": "infrared", "gruneisen_parameter": 1.2, "slope_cm-1_per_GPa": 3.7, "kinetic_energy_and_motion": "Te 69%, In 31%; stretches In–Te"}, {"frequency_cm-1": 91, "symmetry": "B1g", "allowed_in": "Raman", "gruneisen_parameter": 1.0, "slope_cm-1_per_GPa": 3.1, "kinetic_energy_and_motion": "In 71%, Te 29%"}, {"frequency_cm-1": 93, "symmetry": "B2u", "allowed_in": "infrared", "gruneisen_parameter": 0.7, "slope_cm-1_per_GPa": 2.3, "kinetic_energy_and_motion": "Te 70%, In 30%"}, {"frequency_cm-1": 96, "symmetry": "Ag", "allowed_in": "Raman", "gruneisen_parameter": 0.8, "slope_cm-1_per_GPa": 2.6, "kinetic_energy_and_motion": "Te 57%, In 43%; stretches In–Te"}, {"frequency_cm-1": 97, "symmetry": "B1g", "allowed_in": "Raman", "gruneisen_parameter": 0.6, "slope_cm-1_per_GPa": 2.1, "kinetic_energy_and_motion": "Te 54%, In 46%; stretches In–Te"}, {"frequency_cm-1": 100, "symmetry": "B2g", "allowed_in": "Raman", "gruneisen_parameter": 1.3, "slope_cm-1_per_GPa": 4.3, "kinetic_energy_and_motion": "Te 77%, In 23%; stretches In–Te"}, {"frequency_cm-1": 100, "symmetry": "B3g", "allowed_in": "Raman", "gruneisen_parameter": 1.3, "slope_cm-1_per_GPa": 4.3, "kinetic_energy_and_motion": "Te 74%, In 26%; stretches In–Te"}, {"frequency_cm-1": 101, "symmetry": "B1g", "allowed_in": "Raman", "gruneisen_parameter": 0.9, "slope_cm-1_per_GPa": 2.9, "kinetic_energy_and_motion": "Te 79%, In 21%; stretches In–Te"}, {"frequency_cm-1": 102, "symmetry": "B1u", "allowed_in": "infrared", "gruneisen_parameter": 1.3, "slope_cm-1_per_GPa": 4.5, "kinetic_energy_and_motion": "Te 73%, In 27%; stretches In–Te"}, {"frequency_cm-1": 102, "symmetry": "Au", "allowed_in": "neither Raman nor infrared", "gruneisen_parameter": 1.3, "slope_cm-1_per_GPa": 4.5, "kinetic_energy_and_motion": "Te 75%, In 25%; stretches In–Te"}, {"frequency_cm-1": 106, "symmetry": "B2u", "allowed_in": "infrared", "gruneisen_parameter": 0.8, "slope_cm-1_per_GPa": 2.8, "kinetic_energy_and_motion": "In 56%, Te 44%; stretches In–Te"}, {"frequency_cm-1": 111, "symmetry": "B2u", "allowed_in": "infrared", "gruneisen_parameter": 0.7, "slope_cm-1_per_GPa": 2.5, "kinetic_energy_and_motion": "Te 67%, In 33%"}, {"frequency_cm-1": 112, "symmetry": "B3u", "allowed_in": "infrared", "gruneisen_parameter": 0.6, "slope_cm-1_per_GPa": 2.4, "kinetic_energy_and_motion": "Te 61%, In 39%"}, {"frequency_cm-1": 112, "symmetry": "Ag", "allowed_in": "Raman", "gruneisen_parameter": 0.6, "slope_cm-1_per_GPa": 2.2, "kinetic_energy_and_motion": "In 58%, Te 42%; stretches In–Te"}, {"frequency_cm-1": 114, "symmetry": "B3u", "allowed_in": "infrared", "gruneisen_parameter": 0.6, "slope_cm-1_per_GPa": 2.5, "kinetic_energy_and_motion": "Te 63%, In 37%; stretches In–Te"}, {"frequency_cm-1": 116, "symmetry": "Ag", "allowed_in": "Raman", "gruneisen_parameter": 0.8, "slope_cm-1_per_GPa": 3.0, "kinetic_energy_and_motion": "Te 71%, In 29%; stretches In–Te"}, {"frequency_cm-1": 118, "symmetry": "B1g", "allowed_in": "Raman", "gruneisen_parameter": 0.9, "slope_cm-1_per_GPa": 3.5, "kinetic_energy_and_motion": "Te 67%, In 33%; stretches In–Te"}, {"frequency_cm-1": 125, "symmetry": "B1u", "allowed_in": "infrared", "gruneisen_parameter": 0.7, "slope_cm-1_per_GPa": 2.8, "kinetic_energy_and_motion": "Te 56%, In 44%; stretches In–Te"}, {"frequency_cm-1": 125, "symmetry": "Au", "allowed_in": "neither Raman nor infrared", "gruneisen_parameter": 0.7, "slope_cm-1_per_GPa": 3.0, "kinetic_energy_and_motion": "Te 57%, In 43%; stretches In–Te"}, {"frequency_cm-1": 127, "symmetry": "B3g", "allowed_in": "Raman", "gruneisen_parameter": 0.8, "slope_cm-1_per_GPa": 3.4, "kinetic_energy_and_motion": "Te 58%, In 42%; stretches In–Te"}, {"frequency_cm-1": 128, "symmetry": "B2g", "allowed_in": "Raman", "gruneisen_parameter": 0.8, "slope_cm-1_per_GPa": 3.6, "kinetic_energy_and_motion": "Te 58%, In 42%; stretches In–Te"}, {"frequency_cm-1": 134, "symmetry": "B2u", "allowed_in": "infrared", "gruneisen_parameter": 0.6, "slope_cm-1_per_GPa": 2.5, "kinetic_energy_and_motion": "Te 53%, In 47%; stretches In–Te"}, {"frequency_cm-1": 134, "symmetry": "B3u", "allowed_in": "infrared", "gruneisen_parameter": 0.6, "slope_cm-1_per_GPa": 2.6, "kinetic_energy_and_motion": "In 63%, Te 37%; stretches In–Te"}, {"frequency_cm-1": 141, "symmetry": "Ag", "allowed_in": "Raman", "gruneisen_parameter": 0.6, "slope_cm-1_per_GPa": 2.8, "kinetic_energy_and_motion": "In 62%, Te 38%; stretches In–Te"}, {"frequency_cm-1": 142, "symmetry": "B3g", "allowed_in": "Raman", "gruneisen_parameter": 0.9, "slope_cm-1_per_GPa": 4.3, "kinetic_energy_and_motion": "Te 56%, In 44%; stretches In–Te"}, {"frequency_cm-1": 142, "symmetry": "B1u", "allowed_in": "infrared", "gruneisen_parameter": 0.9, "slope_cm-1_per_GPa": 4.3, "kinetic_energy_and_motion": "Te 55%, In 45%; stretches In–Te"}, {"frequency_cm-1": 142, "symmetry": "B2g", "allowed_in": "Raman", "gruneisen_parameter": 0.9, "slope_cm-1_per_GPa": 4.3, "kinetic_energy_and_motion": "Te 56%, In 44%; stretches In–Te"}, {"frequency_cm-1": 143, "symmetry": "Au", "allowed_in": "neither Raman nor infrared", "gruneisen_parameter": 0.9, "slope_cm-1_per_GPa": 4.4, "kinetic_energy_and_motion": "Te 55%, In 45%; stretches In–Te"}, {"frequency_cm-1": 143, "symmetry": "B2u", "allowed_in": "infrared", "gruneisen_parameter": 0.7, "slope_cm-1_per_GPa": 3.1, "kinetic_energy_and_motion": "In 66%, Te 34%; stretches In–Te"}, {"frequency_cm-1": 145, "symmetry": "B1g", "allowed_in": "Raman", "gruneisen_parameter": 0.5, "slope_cm-1_per_GPa": 2.6, "kinetic_energy_and_motion": "In 54%, Te 46%; stretches In–Te"}, {"frequency_cm-1": 147, "symmetry": "Ag", "allowed_in": "Raman", "gruneisen_parameter": 0.6, "slope_cm-1_per_GPa": 2.9, "kinetic_energy_and_motion": "In 66%, Te 34%; stretches In–Te"}, {"frequency_cm-1": 150, "symmetry": "B1g", "allowed_in": "Raman", "gruneisen_parameter": 0.7, "slope_cm-1_per_GPa": 3.3, "kinetic_energy_and_motion": "In 63%, Te 37%; stretches In–Te"}, {"frequency_cm-1": 154, "symmetry": "B3u", "allowed_in": "infrared", "gruneisen_parameter": 0.8, "slope_cm-1_per_GPa": 4.0, "kinetic_energy_and_motion": "In 56%, Te 44%; stretches In–Te"}, {"frequency_cm-1": 158, "symmetry": "Ag", "allowed_in": "Raman", "gruneisen_parameter": 0.9, "slope_cm-1_per_GPa": 4.8, "kinetic_energy_and_motion": "In 68%, Te 32%; stretches In–Te"}, {"frequency_cm-1": 163, "symmetry": "B3u", "allowed_in": "infrared", "gruneisen_parameter": 0.7, "slope_cm-1_per_GPa": 3.6, "kinetic_energy_and_motion": "In 74%, Te 26%; stretches In–Te"}, {"frequency_cm-1": 164, "symmetry": "B1g", "allowed_in": "Raman", "gruneisen_parameter": 0.7, "slope_cm-1_per_GPa": 3.8, "kinetic_energy_and_motion": "In 69%, Te 31%; stretches In–Te"}, {"frequency_cm-1": 170, "symmetry": "B2u", "allowed_in": "infrared", "gruneisen_parameter": 0.62, "slope_cm-1_per_GPa": 3.6, "kinetic_energy_and_motion": "In 71%, Te 29%; stretches In–Te"}, {"frequency_cm-1": 203, "symmetry": "B1g", "allowed_in": "Raman", "gruneisen_parameter": 0.78, "slope_cm-1_per_GPa": 5.4, "kinetic_energy_and_motion": "In 95%"}, {"frequency_cm-1": 203, "symmetry": "B2u", "allowed_in": "infrared", "gruneisen_parameter": 0.76, "slope_cm-1_per_GPa": 5.2, "kinetic_energy_and_motion": "In 96%"}, {"frequency_cm-1": 204, "symmetry": "Ag", "allowed_in": "Raman", "gruneisen_parameter": 0.78, "slope_cm-1_per_GPa": 5.4, "kinetic_energy_and_motion": "In 97%"}, {"frequency_cm-1": 205, "symmetry": "B3u", "allowed_in": "infrared", "gruneisen_parameter": 0.76, "slope_cm-1_per_GPa": 5.3, "kinetic_energy_and_motion": "In 96%"}], "bulk_modulus_GPa": 30, "percent_change_of_axes_for_1_percent_of_volume": {"a": 0.32, "b": 0.6, "c": 0.09}}, "ground_state": {"method": "r²SCAN+rVV10", "program": "dft", "energy_above_hull_meV_per_atom": 0, "magnetic_order": "none"}, "notes_on_the_results": {"notes": ["Those differ slightly, which adds to the error of any difference between the runs, and can by itself fail a check.", "A separate calculation of its harmonic spectrum, by frozen waves, found no imaginary mode at its own wavevectors.", "The remaining notes are on the crystal's structure and ground state.", "The ground state's band edges weren't searched for again with spin–orbit coupling, so its gap with that may be too wide.", "In r²SCAN+rVV10, a gap as narrow as this crystal's is often half the real one, or less."]}, "run_times": {"this_property": ["r²SCAN+rVV10 relaxation in a fixed cell, 6 runs (28 atoms, 60 k-points): from 24 s (1 step) to 89 s (6 steps) on 16 vCPUs (AMD EPYC), summing to 5.7 min.", "r²SCAN+rVV10 finite-difference Γ-point phonons with their ground state (28 atoms, 60 k-points): 9.0 min on 16 vCPUs (AMD EPYC).", "r²SCAN+rVV10 finite-difference Γ-point phonons with their ground state, 3 runs (28 atoms, 180 k-points): 65 to 94 min each on 16 vCPUs (AMD EPYC), summing to 4.0 h.", "Together these used 68 vCPU-hours."]}}